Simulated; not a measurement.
{"formula": "YRuIrGe2", "space_group": "I-4m2", "property": "plasma frequency and Fermi velocity", "method": {"name": "r²SCAN", "program": "The DFT code and BoltzTraP2 26.3.1", "known_error": "In our tests on 28 metals, its plasma frequencies missed the measured ones by 13% in the median and were mostly too high, most of all in the magnets Fe and FeSn, at 1.7 and 2.6 times the measured."}, "notes": ["BoltzTraP2 interpolated the bands from 210 irreducible k-points. The sums over the Fermi surface are at 300 K, without spin–orbit coupling. The plasma frequency is Drude's, unscreened. All electrons are taken to have one mean free path λ, which isn't calculated. Correlations that make electrons heavier are left out."], "values": {"plasma_frequency_eV": 4.78, "rms_fermi_velocity_1e5_m_per_s": 6.83, "resistivity_times_mean_free_path_1e-16_ohm_m2": 14.9, "lowest_plasma_frequency_eV": 3.96, "highest_plasma_frequency_eV": 6.1, "resistivity_times_mean_free_path_along_best_axis_1e-16_ohm_m2": 9.28, "resistivity_times_mean_free_path_along_worst_axis_1e-16_ohm_m2": 21.4}, "structure": {"cell": {"a": 4.193, "c": 9.994}, "sites": [["Y", "2a", 0, 0, 0], ["Ru", "2c", 0, 0.5, 0.25], ["Ir", "2d", 0, 0.5, 0.75], ["Ge", "4e", 0, 0, 0.3739]], "relaxed_in": "r²SCAN", "starting_structure": "a calculated one from the Alexandria database"}, "ground_state": {"method": "r²SCAN", "program": "dft", "energy_above_hull_meV_per_atom": 0, "magnetic_order": "none"}, "notes_on_the_results": {"notes": ["The plasma frequency is 3.96 eV in the ab plane and 6.10 along c, with a root mean square of 4.78. On their own k-mesh, these sums have 0.33 states per eV and atom at the Fermi level.", "The resistivity times λ is 21.4 × 10⁻¹⁶ Ω m² in the ab plane and 9.28 along c, with a harmonic mean of 14.9."]}, "run_times": {"this_property": ["r²SCAN single point with band energies, 3 runs (5 atoms, 512 k-points): from 13 s (bands at 89 k-points) to 22 s (bands at 320 k-points) on 4 vCPUs (AMD EPYC), summing to 53 s.", "BoltzTraP2, band interpolation and Boltzmann transport, 2 runs (5 atoms, 4 bands): 7 s (89 irreducible k-points) and 7 s (210 irreducible k-points) on 4 vCPUs (AMD EPYC).", "Together these used 4.5 vCPU-minutes."]}}